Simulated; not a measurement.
{"formula": "Mg3Au2", "space_group": "P-3m1", "property": "electric field gradients and quadrupole couplings", "method": {"name": "r²SCAN", "program": "dft", "known_error": "These runs use's own PAW data, which differ from the ground state's."}, "notes": ["The gradients are for atoms at rest. Vzz is the tensor's principal value of largest size. A coupling is the size of eQVzz/h, for the isotope's tabulated quadrupole moment Q (Stone, IAEA, INDC(NDS)-0833, 2021). A site's number counts its element's sites in the structure's order.", "Spin–orbit coupling is left out, which can move the gradients at and beside Au. In our tests it moved some heavy elements' by next to nothing, and Bi's in Bi₂Se₃ by over half."], "caution": "Some of these results are doubtful; see the notes after them.", "values": {"sites": {"Mg1": {"Vzz_1e21_V_per_m2": 2.25, "asymmetry": 0.0, "isotope": "25Mg", "quadrupole_coupling_size_MHz": 10.8, "highest_NQR_line_MHz": 3.25}, "Mg2": {"Vzz_1e21_V_per_m2": -1.42, "asymmetry": 0.0, "isotope": "25Mg", "quadrupole_coupling_size_MHz": 6.83, "highest_NQR_line_MHz": 2.05}, "Au": {"Vzz_1e21_V_per_m2": -6.61, "asymmetry": 0.0, "Vzz_axis": "along c (towards a neighbouring Mg)", "isotope": "197Au", "quadrupole_coupling_size_MHz": 87.4, "highest_NQR_line_MHz": 43.7}}}, "structure": {"cell": {"a": 4.54, "c": 5.589}, "sites": [["Mg", "1a", 0, 0, 0], ["Mg", "2d", "1/3", "2/3", 0.3468], ["Au", "2d", "1/3", "2/3", 0.8363]], "relaxed_in": "r²SCAN", "starting_structure": "a calculated one from the Alexandria database"}, "ground_state": {"method": "r²SCAN", "program": "dft", "energy_above_hull_meV_per_atom": 12, "magnetic_order": "none"}, "notes_on_the_results": {"notes": ["At Au, a coarser mesh of k-points changes the gradient by 8%.", "By Löwdin's projections in the DFT code, Au's d orbitals hold 9.84 electrons, and dxy + dx²−y² − (dxz + dyz)/2 − dz² is 0.00, with z along the axis of Vzz. These counts move charge from anions to cations, so they compare only between sites with like neighbours, and to about 0.03 electron. A positive imbalance makes Vzz more positive, but uneven p orbitals, which aren't counted, often outweigh it.", "The gradient at Au is less sure than the known error says. Those of linear gold(I) were 11 to 38% too small, and those of square-planar gold(III) up to 1.9 mm/s off, most of all where the measured one is near zero.", "At Mg1 and Mg2, a coarser mesh of k-points may change the gradient by up to a quarter, or by 0.04 × 10²¹ V/m² where it is small.", "The remaining notes are on the crystal's structure and ground state.", "Learned potentials relaxed some other structures of this formula and put them higher, and DFT didn't calculate them, so one may still be lower."]}, "run_times": {"this_property": ["r²SCAN single point with electric field gradients (5 atoms, 3,888 k-points): 15 s on 4 vCPUs (AMD EPYC).", "r²SCAN single point with electric field gradients on a coarser k-mesh as a check (5 atoms, 2,304 k-points): 38 s on 4 vCPUs (Intel Xeon).", "r²SCAN single point (5 atoms, 972 k-points): 14 s on 4 vCPUs (AMD EPYC).", "Together these used 4.5 vCPU-minutes."]}}